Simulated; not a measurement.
{"formula": "C10H15Cl", "space_group": "P-1", "property": "effective masses", "method": {"name": "r²SCAN+rVV10 without spin–orbit coupling or phonons, as the bare bands' conductivity masses, averaged over each edge's carriers at 300 K", "program": "The DFT code and BoltzTraP2 26.3.1", "known_error": "We have no test on crystals of molecules, whose masses depend strongly on the functional, and whose real carriers often hop as small polarons."}, "notes": ["A carrier's mass is the harmonic mean over directions.", "The distance to the next band is the least at one k-point, among the states within 0.1 eV of the edge.", "Coordinates of k are in the reciprocal axes of the conventional cell.", "The remaining notes are on the crystal's structure and ground state.", "In a crystal of molecules, the gap in r²SCAN+rVV10 was typically 35 to 45% narrower than by G₀W₀ in our tests."], "values": {"electron_mass_mₑ": 0.96, "electron_masses_by_direction_mₑ": {"at 8° from [10−1]": 0.7, "at 10° from the normal to the ac plane": 0.92, "at 27° from [1−11]": 1.6}, "electron_density_of_states_mass_mₑ": 0.93, "effective_density_of_conduction_states_at_300_K_per_cm3": 2.3e+19, "conduction_bottom_at": "Γ", "distance_to_the_next_conduction_band_eV": 0.35, "hole_mass_mₑ": 2.9, "hole_masses_by_direction_mₑ": {"at 10° from the normal to the ac plane": 1.6, "at 10° from a": 2.9, "at 2° from c": 18}, "hole_density_of_states_mass_mₑ": 3.4, "effective_density_of_valence_states_at_300_K_per_cm3": 1.6e+20, "valence_top_at": "zone-boundary point k = (0.5, 0, −0.5)", "distance_to_the_next_valence_band_eV": 0.0}, "structure": {"cell": {"a": 6.336, "b": 6.672, "c": 10.753, "alpha": 90.53, "beta": 91.86, "gamma": 115.23}, "sites": [["C", "2i", 0.005, 0.1077, 0.3374], ["C", "2i", 0.0037, 0.0823, 0.1962], ["C", "2i", 0.0627, 0.5024, 0.316], ["C", "2i", 0.0853, 0.7626, 0.8674], ["C", "2i", 0.0687, 0.4781, 0.1744], ["C", "2i", 0.1517, 0.3472, 0.38], ["C", "2i", 0.2576, 0.1457, 0.1606], ["C", "2i", 0.3205, 0.5407, 0.1379], ["C", "2i", 0.4035, 0.4068, 0.3434], ["C", "2i", 0.4113, 0.3863, 0.2018], ["H", "2i", 0.0028, 0.5879, 0.1292], ["H", "2i", 0.0807, 0.7807, 0.9684], ["H", "2i", 0.0677, -0.0028, 0.3835], ["H", "2i", 0.1067, 0.0906, 0.8317], ["H", "2i", 0.1152, 0.5362, 0.6569], ["H", "2i", 0.1459, 0.3607, 0.4811], ["H", "2i", 0.1738, 0.6735, 0.3469], ["H", "2i", 0.2674, 0.8097, 0.8454], ["H", "2i", 0.2622, 0.1254, 0.0596], ["H", "2i", 0.3276, 0.5268, 0.0366], ["H", "2i", 0.3232, 0.0345, 0.2045], ["H", "2i", 0.4084, 0.5683, 0.8237], ["H", "2i", 0.4319, 0.7134, 0.1659], ["H", "2i", 0.4851, 0.4239, 0.6241], ["H", "2i", 0.4681, 0.2966, 0.3889], ["Cl", "2i", 0.2931, 0.9842, 0.609]], "relaxed_in": "r²SCAN+rVV10", "starting_structure": "a measured one from the Crystallography Open Database"}, "ground_state": {"method": "r²SCAN+rVV10", "program": "dft", "energy_above_hull_meV_per_atom": 52, "magnetic_order": "none"}, "run_times": {"this_property": ["r²SCAN+rVV10 single point with band energies, 5 runs (52 atoms, 32 k-points): from 12 s (bands at 264 k-points) to 37 s (bands at 293 k-points) on 16 vCPUs, summing to 1.9 min.", "BoltzTraP2, band interpolation and Boltzmann transport (52 atoms, 7 bands, 583 irreducible k-points): 6 s on 4 vCPUs (AMD EPYC).", "Together these used 32 vCPU-minutes."]}}